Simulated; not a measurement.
{"formula": "Y4GeBi2", "space_group": "I-42d", "property": "relaxed structure and formation energy", "method": {"name": "r²SCAN+rVV10", "program": "our DFT code", "known_error": "On compounds with a large volume per atom in our tests, it missed measured formation enthalpies by 0.06 eV per atom and volumes by 1.7% on average. Its competing phases and elements may have used any of our builds. Put on one zero, their energies agreed within 0.13 meV per atom in nine of ten, but about one magnetic run in fifty ended in another state."}, "notes": ["A learned potential took the relaxation's first steps, and DFT finished it. No distortion of lower symmetry was looked for, except any that an order of spins or orbitals brings, so the crystal may be unstable against one.", "The values with spin–orbit coupling rest on a further run, with no atom moved and the spins started along c. All the others leave it out. In our tests on six compounds, our DFT code and VASP differed by 0.01 eV per atom on average in the coupling's effect on the formation energy.", "The hull is built from a list of measured and predicted phases of these elements, in the same method. Most of those were relaxed by a learned potential and then loosely by DFT, which in a few left the potential's cell as it was.", "In our tests the cohesive energies of 22 transition metals missed by 0.4 eV per atom on average, and a compound carries its elements' errors in proportion.", "Without spin–orbit coupling, which lowers free atoms of Tl, Pb, Bi and Po, the cohesive energy is too high.", "The states at the Fermi level are averaged over about 0.1 eV.", "Our list of phases has no other structure of this formula, so none was compared.", "r²SCAN+rVV10 can give a metal moments that are too large, or that the real one lacks, and can choose the wrong order."], "structure": {"cell": {"a": 9.067, "c": 9.438}, "sites": [["Y", "16e", 0.0703, 0.1934, 0.2949], ["Ge", "4a", 0, 0, 0], ["Bi", "8d", 0.3876, 0.25, 0.125]], "relaxed_in": "r²SCAN+rVV10", "before_relaxation": {"source": "a guess, made by putting other elements into a structure that a learned potential had relaxed, and scaling its cell", "space_group": "I-42d", "cell": {"a": 9.147, "c": 9.287}, "sites": [["Y", "16e", 0.0689, 0.1919, 0.295], ["Ge", "4a", 0, 0, 0], ["Bi", "8d", 0.3844, 0.25, 0.125]]}}, "values": {"formation_energy_eV_per_atom": -0.977, "energy_above_hull_meV_per_atom": 49, "cohesive_energy_eV_per_atom": 4.77, "band_gap_eV": 0.0, "states_at_fermi_level_per_eV_per_atom": 0.35, "unenhanced_sommerfeld_coefficient_mJ_per_K2_per_mol_of_atoms": 0.82, "density_g_per_cm3": 7.24, "volume_Å3_per_atom": 27.71, "magnetic_order": "ferromagnetic", "kind_of_order_is_decided_in_this_method": true, "net_moment_μB_per_formula_unit": 1.97, "formation_energy_with_spin_orbit_eV_per_atom": -0.96, "band_gap_with_spin_orbit_eV": 0.0, "states_at_fermi_level_with_spin_orbit_per_eV_per_atom": 0.36, "dimensions_of_bonding": 3, "is_polar": false, "nearest_neighbours_Å": {"Y–Ge": 2.88, "Y–Bi": 3.09}, "neighbours": {"Y": "2 Ge at 2.88 and 3.35 Å, 4 Bi at 3.09 to 3.33 Å and 3 Y (1 at 3.37, 1 at 3.59 and 1 at 3.73 Å)", "Ge": "8 Y (4 at 2.88 and 4 at 3.35 Å)", "Bi": "8 Y at 3.09 to 3.33 Å"}, "lowest_mixture_of_other_formulas": [{"formula": "YBi", "space_group": "Fm-3m", "share_of_atoms": 0.429, "formation_energy_eV_per_atom": -1.141, "structure_is_from": "the Materials Project"}, {"formula": "Y5Ge3", "space_group": "P6_3/mcm", "share_of_atoms": 0.286, "formation_energy_eV_per_atom": -0.948, "structure_is_from": "the Materials Project"}, {"formula": "Y5GeBi2", "space_group": "Pnma", "share_of_atoms": 0.286, "formation_energy_eV_per_atom": -0.931, "structure_is_by_analogy": true}], "energy_above_that_mixture_meV_per_atom": 49}, "notes_on_the_results": {"notes": ["The formation energy is relative to hcp Y (ferromagnetic in r²SCAN+rVV10, unlike the real metal; the moments lower that metal by about 40 meV per Y atom), diamond Ge and rhombohedral Bi."]}, "run_times": {"relaxation_and_ground_state": ["The learned potential PET-MAD, first guess at the structure, which DFT may not use (14 atoms): 10 s on 4 vCPUs (Intel Xeon).", "Our DFT code, r²SCAN+rVV10 single point, 2 runs (14 atoms): 20 s (5×5×5 k-mesh, light settings) and 22 s (3×3×3 k-mesh, spin-polarised) on 4 vCPUs (AMD EPYC).", "Our DFT code, r²SCAN+rVV10 single point, 12 runs: from 14 s (14 atoms, 5×5×5 k-mesh, spin-polarised, light settings) to 41 s (28 atoms, 48 k-points, spin-polarised, light settings) on 16 vCPUs, summing to 5.3 min.", "Our DFT code, r²SCAN+rVV10 relaxation, 2 runs (14 atoms, 5×5×5 k-mesh): 11 s (5 steps) and 24 s (spin-polarised, 6 steps) on 16 vCPUs.", "Our DFT code, r²SCAN+rVV10 single point with band energies, 3 runs (14 atoms, 256 k-points, spin-polarised): from 22 s (bands at 3 k-points) to 65 s (bands at 71 k-points) on 16 vCPUs (AMD EPYC), summing to 1.9 min.", "Our DFT code, r²SCAN+rVV10 single point with density of states (14 atoms, 75 k-points, 600-point k-mesh for the density of states, spin-polarised): 25 s on 16 vCPUs (AMD EPYC).", "Our DFT code, r²SCAN+rVV10+SOC single point with density of states (14 atoms, 75 k-points, 600-point k-mesh for the density of states): 1.9 min on 16 vCPUs (AMD EPYC).", "Together these used 2.8 vCPU-hours."]}}